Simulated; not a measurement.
{"property": "XPS core-level shifts at a defect", "host": "zinc-blende GaAs", "formula": "GaAs", "space_group": "F-43m", "defect": "Si on a site of As next to an interstitial H", "symbol": "Si_As–H_i(0)", "charge": 0, "series": ["Core-level shifts of Si in zinc-blende GaAs", "Core-level shifts of the host's atoms around a guest on a site of As next to an interstitial H in zinc-blende GaAs"], "method": "Every value is calculated by DFT, and not measured, in the plane-wave PAW program VASP 6.6.1. The cell has 216 sites, on a lattice from r²SCAN in our DFT code, with one mean-value k-point, a cutoff of 410 eV, a finer grid for the density than usual and the PAW files As_GW, Ga_GW, H and Si_GW. The Ga that gets a hole has Ga_d_GW instead, whose d shell is in the valence, both with the hole and without, but not in the relaxation or the table of atoms. The start is the lowest state of this charge in an earlier search of many sites, shapes and spins, in r²SCAN and HSE06. Its relaxation is in the meta-GGA r²SCAN, as a closed shell. That state's bonds, charges and core levels are used to choose at most three atoms, within 5.5 Å of the defect. On that structure, r²SCAN, the screened hybrid HSE06 and the GGA PBEsol give each one's binding energy as the difference of two total energies (ΔSCF), without and with a whole core hole. Its electron leaves the cell, the valence electrons relax, and the atoms and the other core electrons are held. The hole has no spin, and there is no spin–orbit coupling. Such an energy holds a constant of the PAW file, so only its shift is given, from a reference in the same supercell. Our own code aligns each cell with the perfect one by its far atoms' core levels, and takes out the potential of a charged defect's images, as Kumagai and Oba's point charges (Phys. Rev. B 89, 195205) in the crystal's calculated static permittivity. Bader charges are from critic2, with the smooth valence density summed in the whole density's basins, so they can differ from all-electron ones. The warm-ups start from neutral atoms' density, which in a charged cell draws a harmless warning from VASP's mixer (BRMIX).", "definitions": "A positive shift is to a higher binding energy. It's that between two peaks of one sample, with one Fermi level, in the limit of few defects. A defect that moves the Fermi level also moves all the peaks together, which isn't counted. A charged defect's own potential is counted, with no screening by free carriers or by a nearby defect of the other sign. The initial-state part is from the Kohn–Sham core level in the ground state, and the screening part is the rest, which is negative where the electrons screen the hole better than at the reference. The final state is the one that an SCF with a closed shell reached, and there are no satellites, widths or intensities. Few atoms lie beside a dilute defect, so a shift doesn't show that its peak could be seen. A small v is a vacancy.", "lab_check": "This method missed its lab check, whose mark was a mean miss of 25%. On 36 shifts of a host's atom with one or two known bonds changed, r²SCAN's mean miss was 0.63 eV, or 56% of the measured shifts' mean size (59% in HSE06 and 52% in PBEsol). Of the 34 that were measured at 0.3 eV or more, it gave 33 the right sign and 1 almost no shift, but it gave the smaller shift of Si–H in silicon the wrong sign. All are lines of O, C, Si, Ge or As, so no metal's line was checked, and none was measured at a lone defect in a bulk crystal. They are of the same bond at a surface, at an interface or in a film, where its strain, screening and charge differ. Our shift was too large in 13 of the 14 where our defect was charged (mostly O–H), and too small in 15 of the 22 where it was neutral. On 6 shifts between two forms of a guest, mostly in heavily doped or implanted samples, r²SCAN's mean miss was 2.55 eV (89%), with every sign right. Most of that miss is from two shifts in SiO₂ between forms of opposite charge, which it made about 2.5 times too large.", "known_error": "In our tests in r²SCAN, a cell about twice as large moved 35 shifts at 16 charged defects by a mean 0.02 eV (1.5% of their mean size) and at most 0.08, and 12 shifts at 6 neutral ones by a mean 0.04 eV (6%) and at most 0.15, at a deep defect in silicon. A cutoff of 600 eV with harder PAW files for the light elements moved 20 shifts by a mean 0.01 eV (0.7%). Like atoms' core levels in the perfect cells differ by up to 0.04 eV, and mostly by under 0.01, so a shift of under 0.1 eV means little. Searching 61 defects again, with three times the random moves, found a lower state at 7 of their 183 stable charges (4%).", "notes": ["H has no core level.", "With one k-point, atoms that should be alike beside a deep defect in silicon can differ in their places and shifts, and the most shifted of them is the one given. This host's narrow gap probably gives it the same error.", "In our tests on a few gas molecules, the frozen core of this PAW file for Si made Si 2p shifts about 10% larger than all-electron ΔSCF's in PySCF with bonds to F or Cl, and about 20% with bonds to O.", "This PAW file for As freezes the shallow 3d shell that holds the hole, which can put its shifts off, above all beside O or F. "], "lines": [{"line": "Si 2p", "atom": "Si2", "which": "the defect's own Si", "neighbours_in_r²SCAN": "1 H at 1.53 Å and 3 Ga at 2.38 Å", "Bader_charge_in_r²SCAN_e": 0.37, "against": "the line of Si_Ga(+1) in the same crystal", "note": "With the hole in the reference the far atoms feel only part of the charge that they do of a hole in the perfect crystal (73% in PBEsol). So some charge may have fallen towards that hole, or another final state may lie close by, and this shift is less sure.", "shift_eV": {"r²SCAN": -2.07, "HSE06": -2.09, "PBEsol": -1.87}, "agreement_between_methods": "The three methods agree on the sign. They span 0.22 eV, or 11% of their mean size.", "parts_in_r²SCAN_eV": {"initial_state": -2.14, "screening": 0.07}, "alignment_and_images_included_in_r²SCAN_eV": -0.17, "reference_sites_in_r²SCAN": [{"neighbours": "4 As at 2.39 Å"}]}, {"line": "Ga 2p", "atom": "Ga4", "which": "the Ga whose bonds the defect changes most, or one of several such, which is on or near a site of its own, 2.4 Å from the nearest part of the defect", "neighbours_in_r²SCAN": "1 Si at 2.38 Å and 3 As at 2.46 Å", "Bader_charge_in_r²SCAN_e": 0.51, "against": "the line of Ga in the perfect crystal", "shift_eV": {"r²SCAN": -0.3, "HSE06": -0.3, "PBEsol": -0.26}, "agreement_between_methods": "The three methods agree on the sign. They span 0.04 eV, or 14% of their mean size.", "parts_in_r²SCAN_eV": {"initial_state": -0.25, "screening": -0.05}, "alignment_and_images_included_in_r²SCAN_eV": 0.01, "reference_sites_in_r²SCAN": [{"neighbours": "4 As at 2.45 Å", "Bader_charge_e": 0.67}]}, {"line": "As 3d", "atom": "As9", "which": "of the As at and around the defect, the one with the largest initial-state shift, which is on or near a site of its own, 3.2 Å from the nearest part of the defect", "neighbours_in_r²SCAN": "4 Ga at 2.41 to 2.47 Å", "Bader_charge_in_r²SCAN_e": -0.66, "against": "the line of As in the perfect crystal", "shift_eV": {"r²SCAN": 0.13, "HSE06": 0.14, "PBEsol": 0.12}, "agreement_between_methods": "The three methods agree on the sign. They span 0.02 eV, or 15% of their mean size.", "parts_in_r²SCAN_eV": {"initial_state": 0.13, "screening": 0.0}, "alignment_and_images_included_in_r²SCAN_eV": 0.01, "reference_sites_in_r²SCAN": [{"neighbours": "4 Ga at 2.45 Å", "Bader_charge_e": -0.67}]}], "structure_in_r²SCAN": {"shape": "One H lies between the sites, with 1 Si at 1.53 Å and 1 Ga at 1.70 Å. One Si lies 0.33 Å from a 4-fold site of As, with 1 H at 1.53 Å and 3 Ga at 2.38 Å. Those two atoms are 1.53 Å apart.", "largest_force_eV_per_Å": 0.02, "triplet_above_the_closed_shell_at_this_structure_and_k_point_eV": 1.54, "references": {"Si_Ga(+1)": "One Si lies on a 4-fold site of Ga, with 4 As at 2.39 Å."}, "primitive_cell_Å": ["2.8340 -2.8341 0.0000", "-2.8340 0.0000 -2.8340", "2.8340 2.8341 0.0000"], "supercell_matrix": [[3, 6, 3], [3, 0, 3], [3, 0, -3]], "nearest_image_Å": 17}, "run_times": ["r²SCAN relaxation in VASP, with core levels and a triplet's single point, 2 runs (216 to 217 atoms): 904 to 1,169 s each on 16 vCPUs (AMD EPYC).", "r²SCAN relaxation of the perfect cell in VASP, with core levels (216 atoms): 655 s on 16 vCPUs (AMD EPYC).", "r²SCAN single point in VASP, and its Bader charges in critic2, 3 runs (216 to 217 atoms): 976 to 1,143 s each on 16 vCPUs (AMD EPYC).", "r²SCAN single points without a core hole and with each, in VASP, from a semilocal warm-up, 5 runs (216 to 217 atoms): 717 to 1,392 s each on 16 vCPUs (AMD EPYC, Intel Xeon).", "HSE06 single point without a core hole, in VASP, from a semilocal warm-up, 5 runs (216 to 217 atoms): 1,531 to 2,574 s each on 16 vCPUs (AMD EPYC, Intel Xeon).", "HSE06 single point with a core hole, in VASP, from a semilocal warm-up, 6 runs (216 to 217 atoms): 1,613 to 2,789 s each on 16 vCPUs (AMD EPYC, Intel Xeon).", "PBEsol single points without a core hole and with each, in VASP, from a semilocal warm-up, 5 runs (216 to 217 atoms): 416 to 836 s each on 16 vCPUs (AMD EPYC, Intel Xeon).", "PBEsol single point without a core hole, in VASP, from a semilocal warm-up (216 atoms): 140 s on 16 vCPUs (Intel Xeon)."]}